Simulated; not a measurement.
{"formula": "K2CO3", "space_group": "C2/c", "property": "point defect", "of": {"defect": "Ba on K's site", "site": ["K", "4e", 0, 0.3344, 0.25]}, "method": {"name": "r²SCAN supercell at one k-point, searched from several starting structures in PBEsol, corrected for its size, and set against HSE06's band edges", "program": "VASP 6.6.1, with our DFT code for the band edges and the permittivity, and pydefect 0.10.1 for the correction"}, "notes": ["Charges from +1 to −1 were calculated, in a supercell of 60 atoms whose images lie 9.5 Å apart. There, at one mean-value k-point, away from Γ, VASP relaxed twelve defect structures with PBEsol, and then, with r²SCAN, the best at each charge that the defect held. A relaxation stops, often at its first step in the second functional, once it is predicted to gain under 4 meV more in the first or 8 meV in the second, and that gain is counted. One that runs out of steps may have up to 50 meV left. The size correction (after Kumagai and Oba) uses a static permittivity of 5.9 to 7.9 by axis. Of two sites it is on the one that is lowest at a charge of +1, by 0.36 eV in PBEsol. Its other charges were started only there, and on another site its levels may differ.", "The remaining notes are on the crystal's structure and ground state.", "The gap in r²SCAN is typically 20 to 30% too narrow, by our tests."], "caution": "Some of these results are doubtful; see the notes after them.", "values": {"host_band_gap_eV": 5.79, "stable_charges": [1, 0], "further_charges_may_be_stable": true, "transition_levels": [{"charges": "+1/0", "above_valence_band_eV": null, "below_conduction_band_eV": null}], "formation_energy_with_fermi_level_at_valence_band_top_eV": {"+1": -3.08, "0": null, "-1": 7.31}, "formation_energy_with_fermi_level_in_mid_gap_eV": -0.18, "growth_for_these_energies": {"favours_the_defect": "most", "chemical_potentials_from_elements_at_0_K_eV": {"Ba": -2.15, "K": -0.69}, "in_equilibrium_with": ["elemental C", "solid BaO from the Materials Project", "solid BaCO₃ from the Materials Project"]}, "unpaired_electrons": {"+1": 0, "0": 1}}, "structure": {"cell": {"a": 5.592, "b": 10.033, "c": 6.752, "beta": 100.83}, "sites": [["K", "4a", 0, 0, 0], ["K", "4e", 0, 0.3344, 0.25], ["C", "4e", 0, 0.6681, 0.25], ["O", "4e", 0, 0.7969, 0.25], ["O", "8f", 0.1719, 0.3959, 0.6872]], "relaxed_in": "r²SCAN", "starting_structure": "a calculated one from the Materials Project"}, "ground_state": {"method": "r²SCAN", "program": "our DFT code", "energy_above_hull_meV_per_atom": 0, "magnetic_order": "none"}, "notes_on_the_results": {"notes": ["Aligned by the mean electrostatic potential, HSE06's valence-band top lies 0.89 eV below r²SCAN's, and its conduction-band bottom 0.31 eV above r²SCAN's, whose gap is 4.60 eV with the supercell's settings. Unless it is said below, a deep level stays put while those edges move, so its depth changes by that edge's shift.", "It isn't known whether the defect can turn negative.", "At a charge of +1, it has 8 O at 2.78 to 2.84 Å, 5 C at 3.21 to 3.27 Å and 2 K at 3.56 Å, where K had 8 O at 2.82 to 2.99 Å, 5 C at 3.26 to 3.38 Å and 2 K at 3.41 Å. At a charge of 0 the defect has the localised electron. 34% of its orbital is on one C, with 53% in all on three O nearby. The C's 3 bonds to O, of 1.30 Å, lengthen by 0.08 Å. The C moves 0.33 Å out of the plane of those three.", "At a charge of −1 it or the atoms near it can rearrange, but the best such structure that was found misses being stable by 0.75 eV where it comes nearest: it has 8 O at 2.59 to 3.08 Å, 5 C at 2.89 to 3.41 Å and 1 K at 3.50 Å, where K had 8 O at 2.82 to 2.99 Å, 5 C at 3.26 to 3.38 Å and 2 K at 3.41 Å (of which 1 K is now 3.65 Å away).", "The following capture's numbers are only for information, and aren't settled, since the energy of one of its two charges isn't. At a charge of 0 the defect can capture a hole from the valence-band top, which frees 3.84 eV. The atoms then move, by 6.1 amu^½ Å in mass-weighted distance, and give 2.41 eV to phonons, so the emission peaks at 1.43 eV. Of that relaxation, 0.47 eV is the correction for the cell's size, mostly for the ions' polarisation beyond it. The motion and its forces are only those within the cell. By the forces that set off that motion, the phonons' mean energy is 101 meV, and so the Huang–Rhys factor is 24. That makes the band 1.16 eV wide at half its height in the cold, and 1.18 eV at 300 K. The two states' parabolas cross 0.21 eV up, which is the classical barrier to capture without light. Any error in HSE06's gap passes into these energies.", "At a charge of 0 the electron is loosely trapped. In our tests such ones came out up to 1.1 eV deeper than in HSE06, so that charge's energy and levels aren't settled.", "These numbers aren't settled, and are only for information. With the Fermi level at the valence-band top, the formation energy came out at 0.77 eV at a charge of 0. A localised carrier's energy is from an orbital of the distorted cell without it, and moves with its band edge from r²SCAN to HSE06. Counted from the valence-band top, the runs put the level (+1/0) at 3.84 eV.", "O₂ is taken as no richer than at 1000 K and 1 bar, and all else is at 0 K. With the Fermi level less than 3.08 eV above the valence-band top its energy is below zero, so it would form until it had pushed the Fermi level back.", "Only the nearest neighbours are listed, so longer bonds may be left out. HSE06 often makes so wide a gap too narrow, by a few tenths of an eV or, in the widest, by over 2 eV, so levels may lie further from one edge or both than is given, and one just inside the true gap may be missed. The edges' error also passes into the formation energies of charged states, and of those with a shallow or localised carrier.", "Another form of this crystal is 2 meV per atom lower, so this one may be unstable to a distortion that this supercell can't hold."], "on_the_method": {"known_error": "Twenty donors' levels were 0.15 eV from measured ones on average, but the seven deeper than 0.1 eV were 0.4 off and the worst 1.4; formation energies were 0.5 eV off for Schottky and Frenkel pairs, nearly all in halides, and a like calculation of neutral oxygen vacancies was 0.8 eV off."}}, "run_times": {"this_property": ["Our DFT code, r²SCAN single point (12 atoms, 48 k-points): 5 s on 4 vCPUs (AMD EPYC).", "Our DFT code, HSE06 single point with band energies (12 atoms, 30 k-points, bands at 1 k-point): 27 s on 16 vCPUs (AMD EPYC).", "Our DFT code, r²SCAN single point with band energies (12 atoms, 108 k-points, bands at 4 k-points): 6 s on 4 vCPUs (AMD EPYC).", "Our DFT code, r²SCAN DFPT Γ-point phonons, permittivity and Born charges with their ground state (12 atoms, 48 k-points, further k-points of its own for the field's response): 20 s on 16 vCPUs (AMD EPYC).", "pydefect, finite-size charge corrections, 18 runs: 2 to 3 s each on 4 vCPUs (AMD EPYC), summing to 47 s.", "Its runs, timed or not, include those on the perfect crystal, and any on an element, but not those behind its hull of competing phases."]}}